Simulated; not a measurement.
{"formula": "Sr2IrN2", "space_group": "I4/mmm", "property": "magnetic moments under pressure", "method": {"name": "r²SCAN, from cells of slightly less and more volume with the shape and atoms relaxed, at 0 K", "program": "dft", "known_error": "In our tests of r²SCAN on three strongly magnetic metals, the net moment's fall with pressure was within 12% of the measured one in two of them, but three times too small in YFe₂, and in 29 crystals whose d ln m/d ln V was 1 or more, another meta-GGA found no magnetic order in half, and typically differed by a factor of two in the rest."}, "notes": ["The values leave out spin–orbit coupling."], "caution": "The crystal's structure or ground state is in some doubt; see the notes after the results.", "structure": {"cell": {"a": 3.904, "c": 12.531}, "sites": [["Sr", "4e", 0, 0, 0.3556], ["Ir", "2a", 0, 0, 0], ["N", "4e", 0, 0, 0.1474]], "relaxed_in": "r²SCAN", "starting_structure": "a calculated one, made by putting other elements into a structure from the Materials Project or the Crystallography Open Database and relaxing it with the learned potential PET-OMat"}, "values": {"log_moment_slope_with_log_volume": 1.09, "hydrostatic_bulk_modulus_GPa": 74.7}, "ground_state": {"method": "r²SCAN", "program": "dft", "energy_above_hull_meV_per_atom": 0, "magnetic_order": "antiferromagnetic"}, "notes_on_the_results": {"notes": ["With 2% less and more volume (steps of 0.02 in ln V), and the shape and atoms relaxed, in the same magnetic order, the pressure changes by +1.56 and −1.43 GPa, which is a bulk modulus of 74.7 GPa. Each 1% of volume changes a by 0.40% and c by 0.20%.", "The integral of the spin density's size, which is 0.13 μB per atom, changes by −2.28% when squeezed and by +2.09% when stretched, so d ln m/d ln V is 1.09.", "The remaining notes are on the crystal's structure and ground state.", "DFT often gives a metal weak moments that the real one lacks, so this one's may not be real."]}, "run_times": {"this_property": ["r²SCAN relaxation in a fixed cell, 5 runs (10 atoms, 486 k-points, spin-polarised): from 12 s (2 steps) to 20 s (3 steps) on 16 vCPUs, summing to 75 s."]}}